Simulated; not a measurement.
{"formula": "LiSbOS", "space_group": "Pca2_1", "property": "orbital make-up of the electronic states", "method": {"name": "r²SCAN+rVV10, with Löwdin's projections of the states", "program": "our DFT code", "known_error": "In our tests on 61 crystals, our DFT code and VASP agreed within 0.05 eV on a centre and 1 point on a share nine times in ten, but another choice of orbitals often changes a share by 10 to 60% of itself, and typically moves a centre by 0.1 eV, or by 0.3 for an early metal's d and 0.7 for a metal's p."}, "notes": ["Our DFT code projects the states on free atoms' orbitals, made orthogonal by Löwdin's method, and our own script averages over energy, so counts and shares are approximate.", "A shell's centre is the mean energy of the middle 80% of its filled states, over all its element's atoms, and its marks are the means around their 10% and 90% points. Its count includes its share of the bonds, so a formally empty shell has one too.", "What a shell has below the lowest energy that is counted, as in the 2s bands of N, O and F, is left out, so its count can be short.", "Energies are from the valence-band top, and states are counted down to −12 eV, or −17 for Sb 5s. A shell may have gaps between its marks, so its centre is a mean and needn't be a level. Weight in a distant band can pull a mark far out, and the centre too.", "The shares of the highest filled and the lowest empty state are means over any states that are degenerate with them. Those within 0.3 eV can differ, since a flatter band nearby can outweigh that state.", "The rest of the states lies in shells that aren't named, such as most elements' outer s, or in no orbital, as between the atoms. Most metals' empty p shells aren't projected on, so their neighbours' counts and shares take in part of that weight.", "These states are calculated without spin–orbit coupling, which would split Sb 5p.", "The remaining notes are on the crystal's structure and ground state.", "The gap in r²SCAN+rVV10 is typically 20 to 30% too narrow, by our tests."], "structure": {"cell": {"a": 5.817, "b": 9.221, "c": 5.526}, "sites": [["Li", "4a", 0.1295, 0.041, 0], ["Sb", "4a", 0.0023, 0.7041, 0.1203], ["O", "4a", 0.0754, 0.0945, 0.6556], ["S", "4a", 0.073, 0.7163, 0.6642]], "relaxed_in": "r²SCAN+rVV10", "starting_structure": "a calculated one from the Open Quantum Materials Database"}, "values": {"filled_shells": {"Sb 5s": {"electrons_per_atom": 1.6, "centre_eV": -7.18, "lower_mark_eV": -10.9, "upper_mark_eV": -1.0}, "Sb 5p": {"electrons_per_atom": 1.9, "centre_eV": -3.32, "lower_mark_eV": -5.1, "upper_mark_eV": -0.9}, "O 2p": {"electrons_per_atom": 5.2, "centre_eV": -2.7, "lower_mark_eV": -4.8, "upper_mark_eV": -1.2}, "S 3p": {"electrons_per_atom": 4.7, "centre_eV": -2.4, "lower_mark_eV": -5.8, "upper_mark_eV": -0.6}}, "shares_within_0.3_eV_of_the_valence_band_top_percent": {"S 3p": 55, "O 2p": 15, "Sb 5p": 14, "Sb 5s": 13, "the rest": 3}, "shares_within_0.3_eV_of_the_conduction_band_bottom_percent": {"Sb 5p": 59, "S 3p": 16, "O 2p": 11, "Sb 5s": 5, "the rest": 10}, "shares_of_the_highest_filled_state_percent": {"S 3p": 61, "Sb 5p": 17, "Sb 5s": 12, "O 2p": 8, "the rest": 2}, "shares_of_the_lowest_empty_state_percent": {"Sb 5p": 59, "S 3p": 14, "O 2p": 13, "Sb 5s": 5, "the rest": 10}}, "ground_state": {"method": "r²SCAN+rVV10", "program": "our DFT code", "energy_above_hull_meV_per_atom": 38, "magnetic_order": "none"}, "run_times": {"this_property": ["Our DFT code, r²SCAN+rVV10 single point with density of states (16 atoms, 75 k-points, 600-point k-mesh for the density of states): 51 s on 16 vCPUs (Intel Xeon)."]}}